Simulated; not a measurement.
{"material": "monolayer WSSe (S side down) on ZrN(100)", "family": "contacts to monolayer semiconductors", "design": {"channel": "S-down-WSSe", "contact": "ZrN", "face": null}, "system": "monolayer WSSe (S side down) on ZrN(100)", "channel": "WSSe (S side down)", "contact": "ZrN", "contact_structure": "rock salt", "contact_face": "(100)", "method": "One unstrained sheet on a slab of the contact, relaxed in r²SCAN+rVV10 by our DFT code, with 0.1 eV of Gaussian smearing, from a structure that the learned potential PET-MAD had chosen and relaxed. The free sheet's HSE06 band edges, with spin–orbit shifts from r²SCAN in VASP, are placed by the electrostatic potential at the sheet's innermost atoms. The values are the cells' weighted mean.", "check_against_measurements": {"summary": "Against published spectra of 18 monolayers on clean conductors (such as those of Bruix et al.), hole barriers were 0.20 eV off (root mean square, and 0.64 at worst), and the change from one channel to another 0.13 eV off, while three monolayer transistors' electron barriers (Xing et al. and Liu et al.) were 0.16 to 0.63 eV under the calculated ones. The change from one contact to another is much less sure: in those spectra it was 0.23 eV off, no better than predicting no change (0.20), and in devices, mostly of thicker flakes that were calculated as one sheet, it was 0.34 eV off against 0.42, a gain that rests on one laboratory's series, with only 5 of 14 large calculated changes measured at half their size or more. One more measured contact gave no result, as its relaxation didn't settle. A later comparison, with one spectrum each of MoSSe, WSSe, PtTe₂, phosphorene, arsenene and PbI₂ (such as that of Sakano et al.), was worse: their hole barriers were 0.38 eV off (0.73 for phosphorene), and a change of channel 0.41 eV, against 0.73 for predicting none. Beyond those, only the dichalcogenides of Mo and W, PtSe₂, InSe and GaSe were compared. The other properties, the metallic compounds and most of the other contacts weren't.", "properties": {"electron barrier": {"bar": "missed, with an error of 0.23 eV in a change of contact in spectra, against 0.20 for predicting no change, though it met the bar in devices and, over all the spectra, for a change of channel", "least_change_taken_as_resolved": "0.45 eV"}, "hole barrier": {"bar": "missed, with an error of 0.23 eV in a change of contact in spectra, against 0.20 for predicting no change, though it met the bar in devices and, over all the spectra, for a change of channel", "least_change_taken_as_resolved": "0.45 eV"}}, "failed": {"a barrier's change between two contacts, against spectra": "an error in a change of 0.23 eV, against a bar of 0.40 and 0.20 for predicting no change, though it beat that against devices"}}, "limits": "This is an ideal, clean and static contact to an undoped sheet, unlike a metal that is evaporated straight onto one. The free sheet's edges are moved rigidly, which leaves out the contact's screening of the gap and the mixing of their states. Barriers read from transistors can be far lower. Only pure Fe, Co and Ni have spin, and no charge density wave is looked for, though a contact's free top layer can relax into one. The sheet can shift one thin slab's work function by up to about 0.3 eV.", "notes": ["its edges are moved with the potential at its middle, so once carriers enter a band that lies on one side, the barriers can be off by about 0.3 eV"], "caution": "Some of these results are doubtful; see the notes after them.", "definitions": "The electron barrier is the sheet's conduction edge less the Fermi level, and the hole barrier the Fermi level less its valence edge. The spacing is between the two facing planes of atoms. The work of separation parts the two without letting either relax.", "free_sheet": {"structure": "Janus 2H", "lattice_A": [3.233, 3.233], "ionisation_energy_eV": 5.964, "electron_affinity_eV": 4.034}, "values": {"electron_barrier_eV": 0.316, "hole_barrier_eV": 1.614, "work_function_of_slab_underside_eV": 2.168, "vacuum_level_change_on_adding_sheet_eV": 1.548, "rigid_work_of_separation_J_per_m2": 1.176, "spacing_between_outer_planes_A": 2.883}, "cells": [{"contact_thickness": "4 planes", "contact_strains": [-0.0011, -0.0113], "area_A2": 72.42, "weight": 0.5, "values": {"electron_barrier_eV": 0.345, "hole_barrier_eV": 1.585, "work_function_of_slab_underside_eV": 2.124, "vacuum_level_change_on_adding_sheet_eV": 1.628, "rigid_work_of_separation_J_per_m2": 1.225, "spacing_between_outer_planes_A": 2.873}, "largest_force_eV_per_A": 0.01, "structure_from_learned_potential": {"cell_A": [[3.233, 0.0, 0.0], [0.0, 22.399, 0.0], [0.0, 0.0, 27.376]], "symbols": ["W", "S", "Se", "W", "S", "Se", "W", "S", "Se", "W", "S", "Se", "W", "S", "Se", "W", "S", "Se", "W", "S", "Se", "W", "S", "Se", "Zr", "Zr", "Zr", "Zr", "Zr", "Zr", "Zr", "N", "N", "N", "N", "N", "N", "N", "Zr", "Zr", "Zr", "Zr", "Zr", "Zr", "Zr", "N", "N", "N", "N", "N", "N", "N", "Zr", "Zr", "Zr", "Zr", "Zr", "Zr", "Zr", "N", "N", "N", "N", "N", "N", "N", "Zr", "Zr", "Zr", "Zr", "Zr", "Zr", "Zr", "N", "N", "N", "N", "N", "N", "N"], "positions_A": [[2.257, 3.997, 18.284], [2.31, 5.95, 16.843], [2.286, 5.795, 20.057], [3.907, 6.821, 18.411], [3.871, 8.774, 16.984], [3.89, 8.577, 20.227], [2.269, 9.598, 18.575], [2.302, 11.507, 17.129], [2.286, 11.393, 20.361], [3.904, 12.374, 18.685], [3.878, 14.19, 17.124], [3.893, 14.246, 20.376], [2.274, 15.13, 18.64], [2.305, 16.89, 17.013], [2.285, 17.077, 20.242], [3.901, 17.91, 18.484], [3.856, 19.676, 16.832], [3.882, 19.87, 20.068], [2.262, 20.708, 18.314], [2.32, 22.55, 16.747], [2.293, 22.638, 19.949], [3.913, 23.556, 18.243], [3.853, 25.467, 16.74], [3.881, 25.415, 19.956], [0.036, 19.216, 13.951], [-0.019, 16.009, 13.939], [0.001, 12.797, 13.938], [0.019, 9.583, 13.947], [-0.03, 6.385, 13.942], [0.038, 3.194, 13.949], [-0.036, 0.005, 13.943], [1.624, 20.812, 13.944], [1.617, 17.617, 13.95], [1.624, 14.408, 13.979], [1.614, 11.188, 13.98], [1.624, 7.981, 13.961], [1.618, 4.786, 13.942], [1.619, 1.602, 13.935], [1.616, 20.799, 11.647], [1.616, 17.599, 11.647], [1.616, 14.399, 11.647], [1.616, 11.199, 11.647], [1.616, 8.0, 11.647], [1.616, 4.8, 11.647], [1.616, 1.6, 11.647], [0.0, 0.0, 11.759], [0.0, 19.199, 11.759], [0.0, 15.999, 11.759], [0.0, 12.799, 11.759], [0.0, 9.6, 11.759], [0.0, 6.4, 11.759], [0.0, 3.2, 11.759], [0.0, 0.0, 9.415], [0.0, 19.199, 9.415], [0.0, 15.999, 9.415], [0.0, 12.799, 9.415], [0.0, 9.6, 9.415], [0.0, 6.4, 9.415], [0.0, 3.2, 9.415], [1.616, 1.6, 9.338], [1.616, 20.799, 9.338], [1.616, 17.599, 9.338], [1.616, 14.399, 9.338], [1.616, 11.199, 9.338], [1.616, 8.0, 9.338], [1.616, 4.8, 9.338], [1.616, 1.6, 7.201], [1.616, 20.799, 7.201], [1.616, 17.599, 7.201], [1.616, 14.399, 7.201], [1.616, 11.199, 7.201], [1.616, 8.0, 7.201], [1.616, 4.8, 7.201], [0.0, 3.2, 7.0], [0.0, 0.0, 7.0], [0.0, 19.199, 7.0], [0.0, 15.999, 7.0], [0.0, 12.799, 7.0], [0.0, 9.6, 7.0], [0.0, 6.4, 7.0]]}, "structure_after_dft": {"cell_A": [[3.233, 0.0, 0.0], [0.0, 22.399, 0.0], [0.0, 0.0, 27.376]], "symbols": ["W", "S", "Se", "W", "S", "Se", "W", "S", "Se", "W", "S", "Se", "W", "S", "Se", "W", "S", "Se", "W", "S", "Se", "W", "S", "Se", "Zr", "Zr", "Zr", "Zr", "Zr", "Zr", "Zr", "N", "N", "N", "N", "N", "N", "N", "Zr", "Zr", "Zr", "Zr", "Zr", "Zr", "Zr", "N", "N", "N", "N", "N", "N", "N", "Zr", "Zr", "Zr", "Zr", "Zr", "Zr", "Zr", "N", "N", "N", "N", "N", "N", "N", "Zr", "Zr", "Zr", "Zr", "Zr", "Zr", "Zr", "N", "N", "N", "N", "N", "N", "N"], "positions_A": [[2.379, 3.933, 18.195], [2.477, 5.944, 16.762], [2.45, 5.82, 19.908], [4.07, 6.919, 18.29], [3.986, 8.839, 16.838], [4.01, 8.61, 20.151], [2.384, 9.61, 18.472], [2.43, 11.538, 17.04], [2.417, 11.398, 20.272], [4.035, 12.399, 18.604], [3.997, 14.198, 17.035], [4.01, 14.26, 20.302], [2.39, 15.124, 18.557], [2.442, 16.885, 16.915], [2.423, 17.084, 20.144], [4.039, 17.936, 18.384], [3.968, 19.675, 16.724], [3.993, 19.874, 19.999], [2.366, 20.64, 18.23], [2.497, 22.564, 16.712], [2.47, 22.642, 19.835], [4.094, 23.681, 18.168], [3.989, 25.495, 16.611], [4.012, 25.456, 19.945], [0.034, 19.215, 13.972], [-0.024, 16.014, 13.967], [-0.005, 12.796, 13.96], [0.032, 9.582, 13.978], [-0.033, 6.382, 13.978], [0.024, 3.198, 13.965], [-0.032, 0.009, 13.978], [1.623, 20.816, 13.934], [1.612, 17.614, 13.947], [1.619, 14.405, 13.96], [1.615, 11.189, 13.959], [1.622, 7.974, 13.944], [1.612, 4.792, 13.923], [1.613, 1.595, 13.92], [1.616, 20.799, 11.667], [1.616, 17.599, 11.667], [1.616, 14.399, 11.667], [1.616, 11.199, 11.667], [1.616, 8.0, 11.667], [1.616, 4.8, 11.667], [1.616, 1.6, 11.667], [0.0, 0.0, 11.776], [0.0, 19.199, 11.776], [0.0, 15.999, 11.776], [0.0, 12.799, 11.776], [0.0, 9.6, 11.776], [0.0, 6.4, 11.776], [0.0, 3.2, 11.776], [0.0, 0.0, 9.444], [0.0, 19.199, 9.444], [0.0, 15.999, 9.444], [0.0, 12.799, 9.444], [0.0, 9.6, 9.444], [0.0, 6.4, 9.444], [0.0, 3.2, 9.444], [1.616, 1.6, 9.361], [1.616, 20.799, 9.361], [1.616, 17.599, 9.361], [1.616, 14.399, 9.361], [1.616, 11.199, 9.361], [1.616, 8.0, 9.361], [1.616, 4.8, 9.361], [1.616, 1.6, 7.227], [1.616, 20.799, 7.227], [1.616, 17.599, 7.227], [1.616, 14.399, 7.227], [1.616, 11.199, 7.227], [1.616, 8.0, 7.227], [1.616, 4.8, 7.227], [0.0, 3.2, 7.075], [0.0, 0.0, 7.075], [0.0, 19.199, 7.075], [0.0, 15.999, 7.075], [0.0, 12.799, 7.075], [0.0, 9.6, 7.075], [0.0, 6.4, 7.075]]}}, {"contact_thickness": "5 planes", "contact_strains": [-0.0011, -0.0113], "area_A2": 72.42, "weight": 0.5, "values": {"electron_barrier_eV": 0.286, "hole_barrier_eV": 1.644, "work_function_of_slab_underside_eV": 2.212, "vacuum_level_change_on_adding_sheet_eV": 1.468, "rigid_work_of_separation_J_per_m2": 1.128, "spacing_between_outer_planes_A": 2.894}, "largest_force_eV_per_A": 0.024, "structure_from_learned_potential": {"cell_A": [[3.233, 0.0, 0.0], [0.0, 22.399, 0.0], [0.0, 0.0, 29.713]], "symbols": ["W", "S", "Se", "W", "S", "Se", "W", "S", "Se", "W", "S", "Se", "W", "S", "Se", "W", "S", "Se", "W", "S", "Se", "W", "S", "Se", "Zr", "Zr", "Zr", "Zr", "Zr", "Zr", "Zr", "N", "N", "N", "N", "N", "N", "N", "Zr", "Zr", "Zr", "Zr", "Zr", "Zr", "Zr", "N", "N", "N", "N", "N", "N", "N", "Zr", "Zr", "Zr", "Zr", "Zr", "Zr", "Zr", "N", "N", "N", "N", "N", "N", "N", "Zr", "Zr", "Zr", "Zr", "Zr", "Zr", "Zr", "N", "N", "N", "N", "N", "N", "N", "Zr", "Zr", "Zr", "Zr", "Zr", "Zr", "Zr", "N", "N", "N", "N", "N", "N", "N"], "positions_A": [[2.125, 4.019, 20.596], [2.173, 5.971, 19.158], [2.151, 5.828, 22.362], [3.771, 6.855, 20.718], [3.738, 8.809, 19.285], [3.755, 8.606, 22.536], [2.135, 9.626, 20.883], [2.164, 11.546, 19.457], [2.15, 11.415, 22.679], [3.768, 12.408, 21.012], [3.75, 14.227, 19.454], [3.762, 14.272, 22.713], [2.144, 15.157, 20.977], [2.171, 16.918, 19.356], [2.154, 17.106, 22.576], [3.77, 17.942, 20.819], [3.73, 19.698, 19.154], [3.754, 19.9, 22.4], [2.134, 20.728, 20.639], [2.189, 22.569, 19.075], [2.163, 22.666, 22.27], [3.782, 23.584, 20.566], [3.723, 25.489, 19.05], [3.749, 25.445, 22.275], [0.032, 19.219, 16.265], [-0.016, 16.008, 16.244], [-0.001, 12.796, 16.243], [0.019, 9.581, 16.257], [-0.027, 6.385, 16.244], [0.038, 3.195, 16.26], [-0.034, 0.006, 16.246], [1.622, 20.814, 16.267], [1.618, 17.618, 16.277], [1.622, 14.407, 16.302], [1.615, 11.185, 16.302], [1.623, 7.98, 16.281], [1.62, 4.785, 16.259], [1.62, 1.604, 16.252], [1.616, 20.799, 13.978], [1.616, 17.599, 13.978], [1.616, 14.399, 13.978], [1.616, 11.199, 13.978], [1.616, 8.0, 13.978], [1.616, 4.8, 13.978], [1.616, 1.6, 13.978], [0.0, 0.0, 14.036], [0.0, 19.199, 14.036], [0.0, 15.999, 14.036], [0.0, 12.799, 14.036], [0.0, 9.6, 14.036], [0.0, 6.4, 14.036], [0.0, 3.2, 14.036], [0.0, 0.0, 11.688], [0.0, 19.199, 11.688], [0.0, 15.999, 11.688], [0.0, 12.799, 11.688], [0.0, 9.6, 11.688], [0.0, 6.4, 11.688], [0.0, 3.2, 11.688], [1.616, 1.6, 11.691], [1.616, 20.799, 11.691], [1.616, 17.599, 11.691], [1.616, 14.399, 11.691], [1.616, 11.199, 11.691], [1.616, 8.0, 11.691], [1.616, 4.8, 11.691], [1.616, 1.6, 9.408], [1.616, 20.799, 9.408], [1.616, 17.599, 9.408], [1.616, 14.399, 9.408], [1.616, 11.199, 9.408], [1.616, 8.0, 9.408], [1.616, 4.8, 9.408], [0.0, 3.2, 9.372], [0.0, 0.0, 9.372], [0.0, 19.199, 9.372], [0.0, 15.999, 9.372], [0.0, 12.799, 9.372], [0.0, 9.6, 9.372], [0.0, 6.4, 9.372], [0.0, 3.2, 7.208], [0.0, 0.0, 7.208], [0.0, 19.199, 7.208], [0.0, 15.999, 7.208], [0.0, 12.799, 7.208], [0.0, 9.6, 7.208], [0.0, 6.4, 7.208], [1.616, 4.8, 7.0], [1.616, 1.6, 7.0], [1.616, 20.799, 7.0], [1.616, 17.599, 7.0], [1.616, 14.399, 7.0], [1.616, 11.199, 7.0], [1.616, 8.0, 7.0]]}, "structure_after_dft": {"cell_A": [[3.233, 0.0, 0.0], [0.0, 22.399, 0.0], [0.0, 0.0, 29.713]], "symbols": ["W", "S", "Se", "W", "S", "Se", "W", "S", "Se", "W", "S", "Se", "W", "S", "Se", "W", "S", "Se", "W", "S", "Se", "W", "S", "Se", "Zr", "Zr", "Zr", "Zr", "Zr", "Zr", "Zr", "N", "N", "N", "N", "N", "N", "N", "Zr", "Zr", "Zr", "Zr", "Zr", "Zr", "Zr", "N", "N", "N", "N", "N", "N", "N", "Zr", "Zr", "Zr", "Zr", "Zr", "Zr", "Zr", "N", "N", "N", "N", "N", "N", "N", "Zr", "Zr", "Zr", "Zr", "Zr", "Zr", "Zr", "N", "N", "N", "N", "N", "N", "N", "Zr", "Zr", "Zr", "Zr", "Zr", "Zr", "Zr", "N", "N", "N", "N", "N", "N", "N"], "positions_A": [[2.299, 3.975, 20.509], [2.393, 5.976, 19.075], [2.364, 5.847, 22.233], [3.985, 6.935, 20.61], [3.903, 8.868, 19.17], [3.926, 8.633, 22.468], [2.3, 9.644, 20.8], [2.341, 11.575, 19.378], [2.329, 11.423, 22.609], [3.947, 12.429, 20.944], [3.915, 14.239, 19.385], [3.925, 14.286, 22.65], [2.307, 15.16, 20.91], [2.354, 16.916, 19.268], [2.336, 17.118, 22.498], [3.952, 17.962, 20.735], [3.89, 19.696, 19.065], [3.914, 19.911, 22.331], [2.29, 20.682, 20.561], [2.415, 22.58, 19.024], [2.384, 22.675, 22.166], [4.008, 23.68, 20.485], [3.906, 25.513, 18.942], [3.929, 25.48, 22.242], [0.038, 19.217, 16.266], [-0.023, 16.011, 16.252], [-0.008, 12.796, 16.246], [0.034, 9.581, 16.267], [-0.047, 6.382, 16.268], [0.035, 3.198, 16.254], [-0.048, 0.01, 16.268], [1.618, 20.813, 16.272], [1.612, 17.614, 16.282], [1.618, 14.405, 16.298], [1.614, 11.188, 16.294], [1.619, 7.977, 16.285], [1.609, 4.788, 16.261], [1.611, 1.598, 16.26], [1.616, 20.799, 14.003], [1.616, 17.599, 14.003], [1.616, 14.399, 14.003], [1.616, 11.199, 14.003], [1.616, 8.0, 14.003], [1.616, 4.8, 14.003], [1.616, 1.6, 14.003], [0.0, 0.0, 14.03], [0.0, 19.199, 14.03], [0.0, 15.999, 14.03], [0.0, 12.799, 14.03], [0.0, 9.6, 14.03], [0.0, 6.4, 14.03], [0.0, 3.2, 14.03], [0.0, 0.0, 11.709], [0.0, 19.199, 11.709], [0.0, 15.999, 11.709], [0.0, 12.799, 11.709], [0.0, 9.6, 11.709], [0.0, 6.4, 11.709], [0.0, 3.2, 11.709], [1.616, 1.6, 11.712], [1.616, 20.799, 11.712], [1.616, 17.599, 11.712], [1.616, 14.399, 11.712], [1.616, 11.199, 11.712], [1.616, 8.0, 11.712], [1.616, 4.8, 11.712], [1.616, 1.6, 9.426], [1.616, 20.799, 9.426], [1.616, 17.599, 9.426], [1.616, 14.399, 9.426], [1.616, 11.199, 9.426], [1.616, 8.0, 9.426], [1.616, 4.8, 9.426], [0.0, 3.2, 9.419], [0.0, 0.0, 9.419], [0.0, 19.199, 9.419], [0.0, 15.999, 9.419], [0.0, 12.799, 9.419], [0.0, 9.6, 9.419], [0.0, 6.4, 9.419], [0.0, 3.2, 7.239], [0.0, 0.0, 7.239], [0.0, 19.199, 7.239], [0.0, 15.999, 7.239], [0.0, 12.799, 7.239], [0.0, 9.6, 7.239], [0.0, 6.4, 7.239], [1.616, 4.8, 7.064], [1.616, 1.6, 7.064], [1.616, 20.799, 7.064], [1.616, 17.599, 7.064], [1.616, 14.399, 7.064], [1.616, 11.199, 7.064], [1.616, 8.0, 7.064]]}}], "notes_on_the_results": {"notes": ["the sheet is polar, so its ionisation energy and affinity are those of the side that faces the contact; on the free sheet's far side the vacuum level differs from that side's by −0.71 eV, in r²SCAN", "the sheet is chemically bound, by over 1 J/m², so mixed states may lie in its gap, and the barriers only say where the free sheet's edges would lie"]}, "run_times": ["starting structure from the learned potential PET-MAD, 2 runs (80 to 94 atoms): 37 to 43 s each on 16 vCPUs (Intel Xeon).", "r²SCAN+rVV10 relaxation in our DFT code, 2 runs (80 to 94 atoms): 2,382 to 2,445 s each on 16 vCPUs (Intel Xeon).", "r²SCAN+rVV10 single point in our DFT code, 2 runs (80 to 94 atoms): 122 to 201 s each on 60 vCPUs (AMD EPYC).", "r²SCAN+rVV10 single points on the whole and its two parts in our DFT code, 2 runs (80 to 94 atoms): 370 to 730 s each on 16 vCPUs (AMD EPYC)."]}